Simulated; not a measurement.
{"formula": "ZnGe(SO4)3", "space_group": "R3c", "property": "relaxed structure and formation energy", "method": {"name": "r²SCAN", "program": "dft", "known_error": "On oxides and halides in our tests, it missed measured formation enthalpies by 0.07 eV per atom and volumes by 1% on average. Its competing phases and elements may have used any of our builds. Put on one zero, their energies agreed within 0.13 meV per atom in nine of ten, but about one magnetic run in fifty ended in another state."}, "notes": ["The hull is built from a list of measured and predicted phases of these elements, in the same method. Most of those were relaxed by a learned potential and then loosely by DFT, which in a few left the potential's cell as it was.", "A label such as O1 counts that element's sites, in the structure's order.", "Our list of phases has no other structure of this formula, so none was compared.", "The relaxed crystal is itself among the listed phases, one from the Materials Project.", "The gap in r²SCAN is typically 20 to 30% too narrow, by our tests."], "caution": "Some of these results are doubtful; see the notes after them.", "values": {"formation_energy_eV_per_atom": -1.451, "energy_above_hull_meV_per_atom": 3, "cohesive_energy_eV_per_atom": 4.29, "band_gap_eV": 3.67, "gap_is_direct": false, "least_direct_gap_eV": 3.69, "density_g_per_cm3": 3.33, "volume_Å3_per_atom": 12.5, "magnetic_order": "none", "dimensions_of_bonding": 3, "is_polar": true, "nearest_neighbours_Å": {"S–O": 1.44, "Ge–O": 1.87, "Zn–O": 2.06}, "neighbours": {"Zn": "6 O (3 at 2.06 and 3 at 2.08 Å)", "Ge": "6 O (3 at 1.87 and 3 at 1.88 Å) [GeO₆ octahedron, angles 86 to 94°]", "S": "4 O at 1.44 to 1.53 Å", "O1 and O3": "1 S at 1.44 to 1.45 Å and 1 Zn at 2.06 to 2.08 Å (S–O–Zn 135 to 144°)", "O2 and O4": "1 S at 1.50 to 1.53 Å and 1 Ge at 1.87 to 1.88 Å (S–O–Ge 138 to 144°)"}, "lowest_mixture_of_other_formulas": [{"formula": "ZnS2O7", "space_group": "P-1", "share_of_atoms": 0.588, "formation_energy_eV_per_atom": -1.439, "structure_is_by_analogy": true}, {"formula": "Ge(SO4)2", "space_group": "P-3", "share_of_atoms": 0.324, "formation_energy_eV_per_atom": -1.385, "structure_is_from": "our own calculations"}, {"formula": "GeO2", "space_group": "P4_2/mnm", "share_of_atoms": 0.088, "formation_energy_eV_per_atom": -1.818, "structure_is_from": "the Materials Project"}], "energy_above_that_mixture_meV_per_atom": 3}, "structure": {"cell": {"a": 7.963, "c": 23.209}, "sites": [["Zn", "6a", 0, 0, 0.0047], ["Ge", "6a", 0, 0, 0.1988], ["S", "18b", 0.0545, 0.3668, 0.2712], ["O", "18b", 0.0791, 0.2276, 0.5623], ["O", "18b", 0.0938, 0.2137, 0.2485], ["O", "18b", 0.0953, 0.478, 0.6231], ["O", "18b", 0.1925, 0.4379, 0.3225]], "relaxed_in": "r²SCAN", "before_relaxation": {"source": "a calculated one from the Materials Project", "space_group": "R3c", "cell": {"a": 8.526, "c": 21.902}, "sites": [["Zn", "6a", 0, 0, 0], ["Ge", "6a", 0, 0, 0.207], ["S", "18b", 0.0467, 0.369, 0.2712], ["O", "18b", 0.0184, 0.2054, 0.5511], ["O", "18b", 0.0377, 0.1871, 0.2654], ["O", "18b", 0.1417, 0.4661, 0.6144], ["O", "18b", 0.1675, 0.4484, 0.3283]]}}, "notes_on_the_results": {"notes": ["DFT reaches this structure both by itself and after a learned potential has taken the relaxation's first steps. No distortion of lower symmetry was looked for, except any that an order of spins or orbitals brings, so the crystal may be unstable against one.", "The crystal's relaxation moved far from the starting structure.", "Through its 6 O, Zn shares corners with 6 S. Through its 6 O, Ge shares corners with 6 S. Through its 4 O, S shares corners with 2 Zn and 2 Ge.", "The formation energy is relative to hcp Zn, diamond Ge, orthorhombic S₈ and O₂ molecules.", "No moments survive from a start with parallel spins.", "The band gap is indirect, from a point near k = (0, 0, 0.83) to Γ. At their nearest, the two edges' k-points lie 0.23 Å⁻¹ apart. The least direct gap lies at Γ. Here k is in the reciprocal axes of the conventional cell."]}, "run_times": {"relaxation_and_ground_state": ["The learned potential PET-MAD, first guess at the structure, which DFT may not use (34 atoms): 18 s on 4 vCPUs (AMD EPYC).", "r²SCAN single point, 2 runs (34 atoms, spin-polarised): 27 s (25 k-points) and 33 s (3×3×3 k-mesh) on 4 vCPUs (AMD EPYC).", "r²SCAN single point (34 atoms, 108 k-points): 14 s on 16 vCPUs (AMD EPYC).", "r²SCAN relaxation, 3 runs (34 atoms): from 7 s (16 k-points, 2 steps) to 21 s (16 k-points, 10 steps) on 16 vCPUs (AMD EPYC), summing to 44 s.", "r²SCAN single point with band energies (34 atoms, 25 k-points, bands at 39 k-points): 17 s on 16 vCPUs (AMD EPYC).", "r²SCAN single point with band energies (34 atoms, 25 k-points, bands at 9 k-points): 26 s on 4 vCPUs (AMD EPYC).", "Together these used 27 vCPU-minutes."]}}